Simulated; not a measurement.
{"formula": "Rb3TlF6", "space_group": "I4/mmm", "property": "infrared spectrum", "method": {"name": "r²SCAN, from the harmonic vibrations at Γ and the Born charges", "program": "dft", "known_error": "In our tests of r²SCAN on 200 measured infrared and Raman lines of 41 crystals, half of the frequencies were within 1.6% and nine in ten within 7%, soft ones worst, but no intensity was compared with a measurement."}, "notes": ["By symmetry, the optical modes are 2A1g + 2B1g + B2g + 3Eg, seen in Raman spectra alone; 4A2u + 5Eu, seen in infrared spectra alone; and A2g + B2u, seen in neither.", "Only a few kinds of bond are examined in naming a mode's motion, so it may also stretch others.", "The lines are at their harmonic, transverse frequencies, and a negative one is imaginary. Stability away from Γ wasn't calculated. Intensities are areas, averaged over directions and for a mole of the formula as it's written. A relative one has the largest as 100, and is null where symmetry forbids the line. Brackets give the direction of the field that is absorbed. Only the main shares of the kinetic energy are given.", "The values leave out spin–orbit coupling.", "The remaining notes are on the crystal's structure and ground state.", "A real form can lie above another if it is made at high pressure or temperature. DFT can also misrank two forms, as r²SCAN puts rutile above anatase, and hcp Co above bcc.", "The gap of a halide in r²SCAN is typically 25 to 35% too narrow, by our tests."], "structure": {"cell": {"a": 6.819, "c": 9.742}, "sites": [["Rb", "2a", 0, 0, 0], ["Rb", "4d", 0, 0.5, 0.25], ["Tl", "2b", 0, 0, 0.5], ["F", "4e", 0, 0, 0.269], ["F", "8j", 0.1876, 0.5, 0]], "relaxed_in": "r²SCAN", "starting_structure": "a calculated one from the Materials Project"}, "values": {"infrared_active_lines": 9, "strongest_line_cm-1": null, "as_calculated_for_the_unstable_structure": {"strongest_line_cm-1": 420, "its_intensity_km_per_mol": 511, "total_intensity_km_per_mol": 1509, "highest_polar_longitudinal_frequency_cm-1": 456, "lines": [{"frequency_cm-1": -118, "symmetry": "A2g", "relative_intensity": null, "raman_active": false, "kinetic_energy": "F 100%", "motion": "turns TlF₆ groups"}, {"frequency_cm-1": -61, "symmetry": "Eg", "relative_intensity": null, "raman_active": true, "kinetic_energy": "Rb 51%, F 49%"}, {"frequency_cm-1": -59, "symmetry": "Eu (⊥ c)", "relative_intensity": 26, "raman_active": false, "kinetic_energy": "Rb 68%, F 25%"}, {"frequency_cm-1": 25, "symmetry": "Eu (⊥ c)", "relative_intensity": 26, "raman_active": false, "kinetic_energy": "Rb 48%, F 47%"}, {"frequency_cm-1": 85, "symmetry": "Eu (⊥ c)", "relative_intensity": 0, "raman_active": false, "kinetic_energy": "F 64%, Rb 34%", "motion": "bends TlF₆ groups"}, {"frequency_cm-1": 100, "symmetry": "A2u (∥ c)", "relative_intensity": 0, "raman_active": false, "kinetic_energy": "Rb 74%, Tl 20%"}, {"frequency_cm-1": 102, "symmetry": "Eg", "relative_intensity": null, "raman_active": true, "kinetic_energy": "F 52%, Rb 48%"}, {"frequency_cm-1": 115, "symmetry": "B1g", "relative_intensity": null, "raman_active": true, "kinetic_energy": "Rb 100%"}, {"frequency_cm-1": 119, "symmetry": "B2g", "relative_intensity": null, "raman_active": true, "kinetic_energy": "F 100%", "motion": "bends TlF₆ groups"}, {"frequency_cm-1": 132, "symmetry": "A2u (∥ c)", "relative_intensity": 3, "raman_active": false, "kinetic_energy": "Rb 66%, Tl 33%"}, {"frequency_cm-1": 139, "symmetry": "Eu (⊥ c)", "relative_intensity": 24, "raman_active": false, "kinetic_energy": "F 57%, Tl 37%", "motion": "bends TlF₆ groups"}, {"frequency_cm-1": 184, "symmetry": "Eg", "relative_intensity": null, "raman_active": true, "kinetic_energy": "F 99%", "motion": "bends TlF₆ groups"}, {"frequency_cm-1": 191, "symmetry": "B2u", "relative_intensity": null, "raman_active": false, "kinetic_energy": "F 100%", "motion": "bends TlF₆ groups"}, {"frequency_cm-1": 204, "symmetry": "A2u (∥ c)", "relative_intensity": 61, "raman_active": false, "kinetic_energy": "F 80%", "motion": "bends TlF₆ groups"}, {"frequency_cm-1": 339, "symmetry": "A1g", "relative_intensity": null, "raman_active": true, "kinetic_energy": "F 100%", "motion": "stretches Tl–F antisymmetrically"}, {"frequency_cm-1": 342, "symmetry": "A2u (∥ c)", "relative_intensity": 55, "raman_active": false, "kinetic_energy": "F 92%", "motion": "stretches Tl–F antisymmetrically"}, {"frequency_cm-1": 412, "symmetry": "B1g", "relative_intensity": null, "raman_active": true, "kinetic_energy": "F 100%", "motion": "stretches Tl–F antisymmetrically"}, {"frequency_cm-1": 420, "symmetry": "Eu (⊥ c)", "relative_intensity": 100, "raman_active": false, "kinetic_energy": "F 87%", "motion": "stretches Tl–F antisymmetrically"}, {"frequency_cm-1": 493, "symmetry": "A1g", "relative_intensity": null, "raman_active": true, "kinetic_energy": "F 100%", "motion": "stretches Tl–F symmetrically"}]}}, "ground_state": {"method": "r²SCAN", "program": "dft", "energy_above_hull_meV_per_atom": 103, "magnetic_order": "none"}, "notes_on_the_results": {"notes": ["No line or strength counts as a value, since the structure is unstable.", "The Born charges, as means over directions and each element's atoms, are 1.22 for Rb, 2.94 for Tl and −1.10 for F. A line's dipole needn't follow from the mean Born charges, since their principal values run from −1.72 to −0.75 for F.", "An imaginary frequency means that in r²SCAN the crystal would distort along that vibration. Moving the atoms along the vibration at 118i cm⁻¹ would lower the space group to I4/m.", "The remaining notes are on the crystal's structure and ground state.", "The crystal lies 103 meV per atom above another structure of this formula, one built by analogy with a form of Rb₃TlCl₆, in space group P2_1/c."]}, "run_times": {"this_property": ["r²SCAN DFPT Γ-point phonons, permittivity and Born charges with their ground state (10 atoms, 75 k-points, further k-points of its own for the field's response): 18 s on 16 vCPUs (AMD EPYC)."]}}